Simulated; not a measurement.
{"title": "The residual resistivity of RuSi (CsCl type) with Si on sites of Ru, 11.8 for each 100 of all its sites, which is 24% of its Ru sites", "composition, at.%": {"Si": 61.8, "Ru": 38.2}, "the perfect crystal": "RuSi (CsCl type), Pm-3m (221)", "series": ["The residual resistivity of RuSi (CsCl type) with Si on sites of Ru", "The residual resistivity of RuSi (CsCl type) with defects, about 12 for each 100 of all the crystal's sites", "The residual resistivity of silicides with Si on sites of the other element, about 12 for each 100 of all the crystal's sites"], "method": "The Kubo–Greenwood formula, summed by our own script on the levels and velocities of plane-wave PAW DFT in VASP 6.6.1, in r²SCAN, PBEsol and LDA, all on structures that PBEsol relaxed at 400 eV on 2×2×2 k-points. Each method has one self-consistent run on each cell, on 8 other inequivalent k-points, at 400 eV, with a Gaussian smearing of 0.1 eV and the PBE PAW datasets Si and Ru. The runs have no spin, and no moments were tried. A periodic cell conducts perfectly by itself, so each one's conductivity, as a mean over directions, was summed with an added scattering rate η of 0.1 to 0.5 eV (a Lorentzian's half width), and fitted to 1/(ρ + aη) + cη. The result is the cells' mean ρ, and the extrapolation is our own. The atoms are at rest, so it leaves out phonons, as well as grain boundaries, surfaces, spin–orbit coupling and localisation beyond the cell.", "structures found by": "Three supercells of different shapes each had 106 Si and 106 Ru sites. In each, 25 random Ru atoms were replaced by Si. Each cell was shaken and relaxed on the learned potential PET-MAD, and PBEsol then relaxed its atoms and its cell. The disorder is frozen in, and wasn't annealed. We didn't calculate whether the crystal would hold so much, or would hold it in this form, so a real film may instead have other defects, clusters or a second phase.", "our tests": "We compared about 680 of our results with about 3 defects for each 100 sites, in PBEsol, with the dilute limit by another method and program, which they needn't match exactly. In hosts with ample carriers, about 530 defects with no spin gave a median of 0.99 times that limit, with four fifths between 0.78 and 1.22 times, and all between 0.3 and 2.5. Another 70 weak scatterers, whose limit is under 5 µΩ·cm, gave 0.8 to 2.3 times, and 34 that were run with spin 0.2 to 1.9. In semimetals and other hosts with few carriers, 46 gave 0.1 to 3.3 times. That leaves out the cases that we call unresolved and ten whose guests lay in another place, and no larger amount was compared. The functionals share these errors, so their spread is no bound on them.", "lab check": "This method narrowly passed its lab check on crystals. r²SCAN (or PBEsol, for three with moments) was off by a factor of 1.32 on average, where our limit for passing is 1.35, against the measured residual resistivities of 21 crystals with 2 to 26% of vacancies or solutes. It gave 0.6 to 1.3 times the measured value, but 3.5 times for one nitride whose perfect crystal is unstable. It put in the right order all ten pairs that differ only in amount, and whose measured values differ by over 20%. None had interstitials or exchanged atoms, and none was of NiAl, TiN, Ru, Mo, Rh or Ir.", "doubts": ["Some of these results are doubtful; see the notes after them."], "results": {"r²SCAN": {"the residual resistivity, in µΩ·cm": 400, "the same from each cell alone, µΩ·cm": [429, 345, 425], "the same from η of 0.2 to 0.6 eV, µΩ·cm": 394, "states at the Fermi level, per eV and atom": 0.26, "the perfect crystal's states there": 0.12}, "PBEsol": {"the residual resistivity, in µΩ·cm": 365, "the same from each cell alone, µΩ·cm": [396, 322, 376], "the same from η of 0.2 to 0.6 eV, µΩ·cm": 356, "states at the Fermi level, per eV and atom": 0.28, "the perfect crystal's states there": 0.14}, "LDA": {"the residual resistivity, in µΩ·cm": 359, "the same from each cell alone, µΩ·cm": [390, 317, 369], "the same from η of 0.2 to 0.6 eV, µΩ·cm": 350, "states at the Fermi level, per eV and atom": 0.29, "the perfect crystal's states there": 0.14}}, "the methods' range, as % of their mean": 11, "the resistivity over the number of defects for each 100 of all the sites, µΩ·cm": {"r²SCAN": 34, "PBEsol": 31, "LDA": 30}, "each element's rough share of the states at the Fermi level within the atoms' spheres, in r²SCAN, %": {"Si": 21, "Ru": 79}, "the relaxed cells, in PBEsol": {"density, g/cm³": 6.9, "the perfect crystal's density, g/cm³": 8.67, "swelling over the perfect crystal with as many sites, % by volume (unsure by 0.5 points or more)": 8.8, "the largest principal strain of any cell against the perfect crystal, at equal volumes, % (unsure by up to 2 points)": 4.6, "rms move of the atoms from their sites, Å": 0.7, "shortest and typical distance from an atom of the first element to the nearest of the second, Å": {"Ru–Ru": [2.74, 2.88], "Ru–Si": [2.24, 2.38], "Si–Si": [2.25, 2.48]}}, "the first cell": {"vectors, Å": [[0.209, -11.97, 6.108], [2.942, -5.867, -11.873], [15.162, 2.785, 3.156]], "atoms, Å": [["Si", 3.76, -10.11, -8.08], ["Si", 5.3, -5.27, -10.66], ["Si", 4.68, -13.97, -4.54], ["Si", 4.46, -13.35, -1.71], ["Si", 2.47, -14.03, -3.58], ["Si", 5.26, -10.52, -4.12], ["Si", 3.54, -11.29, -5.54], ["Si", 4.89, -10.54, -1.62], ["Si", 4.74, -10.94, 1.12], ["Si", 5.35, -11.23, 3.57], ["Si", 4.27, -7.65, -7.73], ["Si", 17.34, -6.96, -6.78], ["Si", 5.05, -8.08, -4.97], ["Si", 4.93, -7.59, -1.15], ["Si", 4.66, -7.89, 1.54], ["Si", 3.88, -7.77, 4.07], ["Si", 4.1, -4.09, -8.54], ["Si", 4.79, -4.39, -3.87], ["Si", 3.16, -4.72, -5.73], ["Si", 5.22, -4.39, -0.7], ["Si", 3.58, -6.21, -2.76], ["Si", 4.75, -4.65, 2.0], ["Si", 7.81, -11.21, -7.23], ["Si", 4.02, -14.11, 0.78], ["Si", 4.78, -1.92, -2.14], ["Si", 2.91, -3.2, -3.11], ["Si", 4.17, -1.39, 1.26], ["Si", 7.91, -5.13, -9.34], ["Si", 7.44, -13.62, -4.66], ["Si", 7.97, -13.03, -1.71], ["Si", 7.95, -9.93, -4.16], ["Si", 7.99, -10.59, -0.83], ["Si", 7.81, -10.26, 2.09], ["Si", 7.67, -10.7, 5.09], ["Si", 6.9, -12.59, 2.16], ["Si", 7.83, -7.09, -7.52], ["Si", 7.93, -7.53, -4.0], ["Si", 6.26, -9.39, -6.79], ["Si", 7.66, -7.32, -1.02], ["Si", 7.83, -7.6, 1.76], ["Si", 6.42, -8.4, 5.56], ["Si", 10.11, -13.69, -3.85], ["Si", 4.94, -10.17, 6.36], ["Si", 6.65, -3.92, -7.26], ["Si", 7.17, -5.19, -4.52], ["Si", 5.3, -5.9, -5.96], ["Si", 7.73, -4.4, -1.06], ["Si", 7.99, -4.09, 1.77], ["Si", 7.27, -4.2, 4.1], ["Si", 6.31, -6.42, 3.13], ["Si", 8.52, -2.43, -4.54], ["Si", 6.02, -2.5, -5.54], ["Si", 7.41, -1.44, -1.48], ["Si", 8.29, -1.36, 2.22], ["Si", 6.54, -2.66, 0.4], ["Si", 10.62, -7.7, -7.1], ["Si", 10.66, -4.32, -9.93], ["Si", 10.55, -13.29, -0.86], ["Si", 11.11, -10.73, -4.54], ["Si", 10.73, -10.1, -0.89], ["Si", 9.35, -11.34, -2.79], ["Si", 10.62, -10.42, 2.14], ["Si", 10.51, -10.36, 4.77], ["Si", 10.53, -7.5, -3.8], ["Si", 10.64, -7.27, -0.94], ["Si", 10.76, -7.49, 2.32], ["Si", 10.91, -8.02, 5.41], ["Si", 12.66, -12.7, -4.29], ["Si", 11.01, -4.16, -7.17], ["Si", 10.53, -4.41, -4.07], ["Si", 10.69, -4.39, -1.04], ["Si", 10.66, -5.04, 2.22], ["Si", 9.8, -4.83, 5.29], ["Si", 10.59, -1.32, -4.01], ["Si", 8.75, -4.07, -6.14], ["Si", 10.58, -1.42, -1.11], ["Si", 10.8, -1.23, 2.21], ["Si", 13.5, -7.15, -7.19], ["Si", 10.68, -9.85, 7.59], ["Si", 13.81, -12.81, -1.88], ["Si", 14.04, -9.68, -4.6], ["Si", 8.14, -6.66, 5.56], ["Si", 13.41, -10.28, -1.1], ["Si", 13.58, -10.37, 1.87], ["Si", 13.94, -10.56, 4.74], ["Si", 13.48, -7.29, -4.06], ["Si", 13.53, -7.45, -0.99], ["Si", 13.96, -7.46, 1.8], ["Si", 14.0, -7.74, 4.88], ["Si", 14.66, -7.92, 7.53], ["Si", 13.73, -4.4, -6.71], ["Si", 13.37, -4.25, -4.1], ["Si", 13.25, -4.08, -1.01], ["Si", 14.17, -4.8, 2.08], ["Si", 13.81, -5.34, 5.24], ["Si", 17.05, -9.66, -3.61], ["Si", 11.64, -5.96, 6.34], ["Si", 13.22, -1.17, -4.2], ["Si", 14.11, -1.86, -1.74], ["Si", 13.6, -0.72, 1.1], ["Si", 12.15, -3.3, 1.08], ["Si", 13.62, -2.38, 2.99], ["Si", 11.98, -3.84, 3.85], ["Si", 13.73, 1.65, 2.31], ["Si", 11.89, 0.4, 0.03], ["Si", 16.22, -4.41, -6.94], ["Si", 17.16, -14.09, -1.73], ["Si", 15.69, -11.1, -2.01], ["Si", 15.5, -12.98, -3.6], ["Si", 16.38, -10.36, 1.54], ["Si", 1.59, -13.62, 1.13], ["Si", 15.95, -6.93, -3.57], ["Si", 15.7, -8.68, -5.95], ["Si", 16.65, -7.61, -1.25], ["Si", 1.72, -10.29, -1.63], ["Si", 1.82, -10.69, 1.4], ["Si", 2.15, -11.01, 4.06], ["Si", 16.96, -4.75, -4.52], ["Si", 1.78, -7.63, -4.49], ["Si", 14.66, -5.56, -2.14], ["Si", 1.91, -7.61, -1.27], ["Si", 1.86, -7.43, 1.74], ["Si", 4.21, -13.27, -7.26], ["Si", 16.5, -2.07, -4.89], ["Si", 14.5, -2.17, -6.16], ["Si", 16.5, -2.54, -1.09], ["Si", 15.42, -3.46, -3.18], ["Si", 1.77, -4.84, -1.61], ["Si", 2.02, -4.46, 1.19], ["Si", 1.69, -1.7, -1.71], ["Si", 4.08, -7.91, -10.35], ["Ru", 15.09, -3.54, 6.0], ["Ru", 0.72, -0.15, -0.3], ["Ru", 17.76, -11.99, -2.84], ["Ru", 3.11, -11.62, -3.05], ["Ru", 3.04, -12.07, -0.23], ["Ru", 3.31, -12.66, 2.57], ["Ru", 3.02, -8.94, -6.06], ["Ru", 3.3, -8.62, -2.97], ["Ru", 3.43, -9.21, -0.13], ["Ru", 3.56, -9.7, 2.72], ["Ru", 3.03, -6.08, -9.34], ["Ru", 3.42, -6.25, 0.33], ["Ru", 2.82, -5.57, 3.26], ["Ru", 2.74, -14.86, -1.09], ["Ru", 3.26, -3.12, -0.48], ["Ru", 3.7, -0.22, -0.8], ["Ru", 5.72, -15.24, -6.27], ["Ru", 6.49, -15.37, -3.45], ["Ru", 5.9, -12.24, -5.89], ["Ru", 6.0, -12.5, -3.09], ["Ru", 6.23, -12.15, -0.26], ["Ru", 5.97, -8.69, -9.18], ["Ru", 6.2, -8.7, -2.9], ["Ru", 6.35, -9.17, 0.19], ["Ru", 6.2, -8.83, 3.23], ["Ru", 5.82, -5.94, -8.35], ["Ru", 6.18, -5.81, -2.34], ["Ru", 6.18, -6.25, 0.57], ["Ru", 6.62, -3.04, -3.26], ["Ru", 6.03, -2.66, 2.68], ["Ru", 6.29, -0.18, 0.66], ["Ru", 9.15, -15.07, -2.19], ["Ru", 8.98, -11.89, -5.18], ["Ru", 9.01, -12.05, 0.86], ["Ru", 9.23, -11.95, 3.67], ["Ru", 8.7, -9.12, -6.3], ["Ru", 9.04, -8.83, -2.19], ["Ru", 9.31, -8.99, 0.66], ["Ru", 9.14, -8.85, 3.53], ["Ru", 8.79, -8.87, 6.4], ["Ru", 9.83, -5.86, -8.3], ["Ru", 9.27, -6.27, -5.44], ["Ru", 9.21, -5.9, -2.43], ["Ru", 9.13, -5.82, 0.45], ["Ru", 8.7, -5.92, 3.35], ["Ru", 9.2, -2.93, -2.27], ["Ru", 9.83, -2.84, 0.71], ["Ru", 9.63, -3.21, 3.56], ["Ru", 9.36, 0.19, 0.44], ["Ru", 12.01, -14.42, -2.53], ["Ru", 11.74, -11.62, -2.33], ["Ru", 11.92, -11.74, 0.6], ["Ru", 12.14, -11.83, 3.58], ["Ru", 11.94, -8.69, -5.39], ["Ru", 12.0, -8.7, -2.37], ["Ru", 12.18, -8.79, 0.62], ["Ru", 12.27, -8.97, 3.58], ["Ru", 12.83, -9.2, 6.57], ["Ru", 12.63, -5.23, -8.62], ["Ru", 12.18, -5.76, -5.55], ["Ru", 12.15, -5.8, -2.59], ["Ru", 12.18, -5.83, 0.4], ["Ru", 12.72, -6.14, 3.29], ["Ru", 12.07, -2.74, -5.58], ["Ru", 11.98, -2.83, -2.66], ["Ru", 12.7, -0.25, 3.34], ["Ru", 14.97, -15.06, -2.36], ["Ru", 14.81, -11.73, 0.19], ["Ru", 15.04, -11.9, 3.06], ["Ru", 14.91, -8.93, -2.54], ["Ru", 15.13, -8.82, 0.31], ["Ru", 15.25, -9.06, 3.24], ["Ru", 15.65, -9.45, 6.04], ["Ru", 15.18, -6.22, -5.72], ["Ru", 15.38, -5.94, 0.27], ["Ru", 15.69, -6.25, 3.23], ["Ru", 0.68, -9.22, 2.95], ["Ru", 14.49, -2.9, 0.62], ["Ru", 15.78, -3.31, 3.18], ["Ru", 15.66, -0.45, -0.16], ["Ru", 15.55, -0.44, 2.83]]}, "notes_on_the_results": {"doubts": ["Above about 300 µΩ·cm, localisation and the functionals' too small gaps matter, so the true value may be far higher.", "In the relaxation up to 42% of a cell's atoms on sites moved by over 0.6 Å, so the lattice has partly rebuilt itself, and the name says only how it began.", "A cell changed its shape by 5%, which a film's surroundings might not allow.", "A relaxation stopped early, with forces of up to 0.26 eV/Å and pressures of up to 0.1 GPa."]}, "run_times": ["relaxations with the learned potential PET-MAD, and not DFT, 4 runs (212 atoms): 35 to 1,683 s each on 4 vCPUs (AMD EPYC, Intel Xeon).", "PBEsol relaxation, in VASP, 10 runs (212 atoms): 320 to 4,853 s each on 32 vCPUs (AMD EPYC, Intel Xeon).", "r²SCAN single point with optical matrix elements, in VASP, 6 runs (212 atoms): 1,211 to 2,870 s each on 32 vCPUs (AMD EPYC, Intel Xeon).", "PBEsol single point with optical matrix elements, in VASP, 6 runs (212 atoms): 935 to 2,067 s each on 32 vCPUs (AMD EPYC, Intel Xeon).", "LDA single point with optical matrix elements, in VASP, 6 runs (212 atoms): 882 to 1,741 s each on 32 vCPUs (AMD EPYC, Intel Xeon)."]}